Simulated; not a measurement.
{"formula": "Mg2PtAu4", "space_group": "I4/mmm", "property": "relaxed structure and formation energy", "method": {"name": "r²SCAN", "program": "dft", "known_error": "On alloys and other crystals with few anions or none in our tests, it missed measured formation enthalpies by 0.05 eV per atom and volumes by 1.5% on average. Its competing phases and elements may have used any of our builds. Put on one zero, their energies agreed within 0.13 meV per atom in nine of ten, but about one magnetic run in fifty ended in another state."}, "notes": ["A learned potential took the relaxation's first steps, and DFT finished it. No distortion of lower symmetry was looked for, except any that an order of spins or orbitals brings, so the crystal may be unstable against one.", "The values with spin–orbit coupling rest on a further run, with no atom moved. All the others leave it out.", "The hull is built from a list of measured and predicted phases of these elements, in the same method. Most of those were relaxed by a learned potential and then loosely by DFT, which in a few left the potential's cell as it was.", "In our tests the cohesive energies of 22 transition metals missed by 0.4 eV per atom on average, and a compound carries its elements' errors in proportion.", "The states at the Fermi level are averaged over about 0.1 eV.", "The formation energy is relative to hcp Mg, fcc Pt and fcc Au.", "Our list of phases has no other structure of this formula, so none was compared."], "structure": {"cell": {"a": 5.581, "c": 8.169}, "sites": [["Mg", "4c", 0, 0.5, 0], ["Pt", "2a", 0, 0, 0], ["Au", "8f", 0.25, 0.25, 0.25]], "relaxed_in": "r²SCAN", "before_relaxation": {"source": "a calculated one from the Alexandria database", "space_group": "I4/mmm", "cell": {"a": 5.656, "c": 8.196}, "sites": [["Mg", "4c", 0, 0.5, 0], ["Pt", "2a", 0, 0, 0], ["Au", "8f", 0.25, 0.25, 0.25]]}}, "values": {"formation_energy_eV_per_atom": -0.476, "energy_above_hull_meV_per_atom": 35, "cohesive_energy_eV_per_atom": 3.73, "band_gap_eV": 0.0, "states_at_fermi_level_per_eV_per_atom": 0.19, "unenhanced_sommerfeld_coefficient_mJ_per_K2_per_mol_of_atoms": 0.46, "density_g_per_cm3": 13.46, "volume_Å3_per_atom": 18.17, "magnetic_order": "none", "formation_energy_with_spin_orbit_eV_per_atom": -0.482, "band_gap_with_spin_orbit_eV": 0.0, "states_at_fermi_level_with_spin_orbit_per_eV_per_atom": 0.17, "dimensions_of_bonding": 3, "is_polar": false, "nearest_neighbours_Å": {"Au–Au": 2.79, "Mg–Pt": 2.79}, "neighbours": {"Mg": "2 Pt at 2.79 Å and 8 Au at 2.84 Å", "Pt": "4 Mg at 2.79 Å and 8 Au at 2.84 Å [cuboctahedron]", "Au": "4 Au at 2.79 Å, 4 Mg at 2.84 Å and 2 Pt at 2.84 Å"}, "shortest_distances_of_other_pairs_Å": {"Mg–Mg": 3.95}, "lowest_mixture_of_other_formulas": [{"formula": "MgAu3", "space_group": "Cmcm", "share_of_atoms": 0.571, "formation_energy_eV_per_atom": -0.408, "structure_is_from": "the Materials Project"}, {"formula": "MgPtAu2", "space_group": "P4/mmm", "share_of_atoms": 0.286, "formation_energy_eV_per_atom": -0.52, "structure_is_from": "Alexandria"}, {"formula": "MgPt", "space_group": "P4/mmm", "share_of_atoms": 0.143, "formation_energy_eV_per_atom": -0.912, "structure_is_by_analogy": true}], "energy_above_that_mixture_meV_per_atom": 35}, "notes_on_the_results": {"notes": ["No lower state came from starting with parallel spins.", "Its electrons could fill whole bands, but these overlap the next by at least 0.89 eV."]}, "run_times": {"relaxation_and_ground_state": ["The learned potential PET-MAD, first guess at the structure, which DFT may not use (7 atoms): 13 s on 4 vCPUs (AMD EPYC).", "r²SCAN single point, 5 runs (7 atoms): from 7 s (245 k-points, light settings) to 12 s (9×9×9 k-mesh) on 4 vCPUs (AMD EPYC), summing to 47 s.", "r²SCAN relaxation (7 atoms, 7×7×7 k-mesh, 5 steps): 17 s on 4 vCPUs (AMD EPYC).", "r²SCAN single point with band energies (7 atoms, 7×7×7 k-mesh, bands at 153 k-points): 20 s on 4 vCPUs (AMD EPYC).", "r²SCAN single point with density of states (7 atoms, 6×6×6 k-mesh, 12×12×12 k-mesh for the density of states): 14 s on 4 vCPUs (AMD EPYC).", "r²SCAN+SOC single point with density of states (7 atoms, 6×6×6 k-mesh, 12×12×12 k-mesh for the density of states): 19 s on 16 vCPUs (AMD EPYC).", "Together these used 12 vCPU-minutes."]}}